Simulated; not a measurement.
{"formula": "Li2TcI6", "space_group": "R-3", "property": "electric field gradients and quadrupole couplings", "method": {"name": "r²SCAN+rVV10", "program": "dft", "known_error": "In our tests on 74 crystals, none a known magnet or with a U, 83 quadrupole couplings lay typically 10% from the measured ones, but small ones can be far off, and in four salts with nearly degenerate d orbitals Fe's Mössbauer splittings were mostly 1.6 to 3 times too large."}, "notes": ["The gradients are for atoms at rest. Vzz is the tensor's principal value of largest size. A coupling is the size of eQVzz/h, for the isotope's tabulated quadrupole moment Q (Stone, IAEA, INDC(NDS)-0833, 2021).", "Spin–orbit coupling is left out, which can move the gradients at and beside I. In our tests it moved some heavy elements' by next to nothing, and Bi's in Bi₂Se₃ by over half.", "The gradients are those of the magnetic state, whose order, uneven filling of the orbitals or slight distortion can give a site a gradient or an asymmetry that the structure's symmetry forbids. Where it makes a site's atoms differ, the largest is given. An NQR line leaves out the hyperfine field of that order, which would split it.", "The remaining notes are on the crystal's structure and ground state.", "Without a U, the gap in r²SCAN+rVV10 of a compound with moments on an open d shell can be several times too narrow.", "With spin–orbit coupling a gap in r²SCAN+rVV10 is usually too narrow, so it needn't be nearer the real one than the gap without.", "r²SCAN+rVV10 can choose the wrong magnetic order, or give one to a crystal that really has none."], "structure": {"cell": {"a": 7.106, "c": 19.9}, "sites": [["Li", "6c", 0, 0, 0.3315], ["Tc", "3a", 0, 0, 0], ["I", "18f", 0.0051, 0.3158, 0.0809]], "relaxed_in": "r²SCAN+rVV10", "starting_structure": "a calculated one, made by putting other elements into a structure from the Materials Project or the Crystallography Open Database and relaxing it with the learned potential PET-OMat"}, "values": {"sites": {"Li": {"Vzz_1e21_V_per_m2": 0.0}, "Tc": {"Vzz_1e21_V_per_m2": -0.28, "asymmetry": 0.62, "isotope": "99Tc", "quadrupole_coupling_size_MHz": 0.883, "highest_NQR_line_MHz": 0.142}, "I": {"Vzz_1e21_V_per_m2": 45.4, "asymmetry": 0.03, "Vzz_axis": "towards a neighbouring Tc", "isotope": "127I", "quadrupole_coupling_size_MHz": 755, "highest_NQR_line_MHz": 226}}}, "ground_state": {"method": "r²SCAN+rVV10", "program": "dft", "energy_above_hull_meV_per_atom": 0, "magnetic_order": "antiferromagnetic"}, "notes_on_the_results": {"notes": ["Among the atoms of I, Vzz lies along 3 different directions.", "By Löwdin's projections, I's p orbital along the axis of Vzz holds 1.57 electrons, and the two across it 1.89 each on average. These counts move charge from anions to cations, so they compare only between sites with like neighbours, and to about 0.03 electron. In our tests such counts followed large changes of a gradient, but not always those of about 10%.", "At Li, Vzz is under 0.005 in size, and is counted as zero."]}, "run_times": {"this_property": ["r²SCAN+rVV10 single point with electric field gradients (18 atoms, 100 k-points, spin-polarised): 57 s on 16 vCPUs (AMD EPYC).", "r²SCAN+rVV10 single point (18 atoms, 100 k-points, spin-polarised): 2.5 min on 16 vCPUs (Intel Xeon).", "Together these used 54 vCPU-minutes."]}}